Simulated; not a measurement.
{"formula": "Tl3TeCl", "space_group": "C2/m", "property": "refractive index and optical absorption", "method": {"name": "r²SCAN+rVV10 by independent particles, moved to HSE06's gap, without excitons, local fields, phonons or spin–orbit coupling", "program": "dft", "known_error": "In our tests on 54 crystals with direct gaps over 1.2 eV, it missed the refractive index measured below the gap by 3% on average, while Abbe numbers were about a quarter too high, and absorption near the edge was often only half the measured."}, "notes": ["If p, d or f levels of Tl and Te form a band edge, spin–orbit coupling mixes them, which can shrink the spread between polarisations.", "The onsets share the error of HSE06's gap. In our tests on ten halides of Tl or Pb, HSE06 without spin–orbit coupling missed the measured gap by 0.3 eV on average, either way.", "In our tests on five halides of Tl or Pb, HSE06's gap with the coupling was 0.4 to 1.0 eV narrower than the measured one.", "Coordinates of k are in the reciprocal axes of the conventional cell.", "The remaining notes are on the crystal's structure and ground state.", "Without spin–orbit coupling, the gap in r²SCAN+rVV10 of a halide of Tl or Pb is typically about 10% too narrow.", "With spin–orbit coupling a gap in r²SCAN+rVV10 is usually too narrow, so it needn't be nearer the real one than the gap without."], "caution": "Some of these results are doubtful; see the notes after them.", "values": {"refractive_index_at_long_wavelengths": 3.25, "electronic_permittivity": 10.6, "refractive_index_at_589_nm": 4.34, "refractive_index_at_589_nm_by_polarisation": {"at 39° from c": 3.78, "along b": 4.15, "at 14° from a": 5.03}, "birefringence_at_long_wavelengths": 0.247, "birefringence_at_589_nm": 1.25, "abbe_number": null, "onset_of_direct_absorption_at_1_per_μm_eV": 1.52, "onset_above_band_gap_eV": 0.13, "onset_of_direct_absorption_at_10_per_μm_eV": 2.06, "direct_absorption_at_589_nm_per_μm": 11, "efficiency_of_an_ideal_solar_cell_0.5_μm_thick_by_direct_absorption_percent": 28.9}, "structure": {"cell": {"a": 12.925, "b": 4.63, "c": 12.151, "beta": 115.48}, "sites": [["Tl", "4i", 0.0149, 0, 0.2337], ["Tl", "4i", 0.1536, 0, 0.606], ["Tl", "4i", 0.3824, 0, 0.0147], ["Te", "4i", 0.2313, 0, 0.1718], ["Cl", "4i", 0.3816, 0, 0.591]], "relaxed_in": "r²SCAN+rVV10", "starting_structure": "a calculated one from the Alexandria database"}, "ground_state": {"method": "r²SCAN+rVV10", "program": "dft", "energy_above_hull_meV_per_atom": 54, "magnetic_order": "none"}, "notes_on_the_results": {"notes": ["Every transition is moved up by 0.20 eV, which makes the least direct gap 1.43 eV, as in HSE06. The band gap in HSE06 is 1.39 eV, and without phonons nothing is absorbed between the two.", "The transition across r²SCAN+rVV10's least direct gap, at a point near k = (0.94, 0, −0.74), is allowed: its Kane energy 2|p|²/m is 1.13 eV, as a mean over polarisations.", "Some polarisation reaches 1 per μm at 1.45 eV, and at 1.77 eV all of them do, a spread of 0.32 eV. The first polarisation lies at 49° from a and the last along b, 90° apart.", "Up to 8 eV, the mean ε₂, smoothed by 0.1 eV, has a peak of 22 at 3.4 eV.", "Light of 589 nm lies above the direct gap, so the index there is the real part of a complex one, which we haven't tested and which can change fast with the wavelength. The mean index rises by 0.2583 from 656 to 486 nm, for an Abbe number of 13.0, which doesn't count, since the crystal absorbs at or near those wavelengths.", "Sunlight (AM1.5G) offers 33.2 mA/cm² above the band gap of 1.39 eV, of which a film 500 nm thick on a mirror, with no reflection at its front, absorbs 28.8. With only the radiative loss of a perfect absorber with that gap, a film's efficiency would be 28.9%.", "Spin–orbit coupling, which is left out, narrows the least direct gap by 0.22 eV, and may move the onsets by as much."]}, "run_times": {"this_property": ["HSE06 single point with band energies (10 atoms, 54 k-points, bands at 10 k-points): 39 s on 16 vCPUs (Intel Xeon).", "r²SCAN+rVV10 single point with independent-particle optics (10 atoms, 64 k-points, 119 bands, k·p interpolation between the k-points): 83 s on 4 vCPUs (Intel Xeon).", "r²SCAN+rVV10 single point with independent-particle optics (10 atoms, 64 k-points, 1 k-point for the optics, 17 empty bands): 44 s on 4 vCPUs (Intel Xeon).", "Together these used 19 vCPU-minutes."]}}